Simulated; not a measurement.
{"series": "Guests in place of Al at the Σ11 (113)[1-10] symmetric tilt boundary of Al3Sc (L12)", "what_changes": "the guest", "about": "These values are gathered from the members' own records, and the series may have further members that aren't given here. A pair of members is compared in the methods that have both. The methods disagree on it if two put it in opposite orders, each by more than any stated margin, and it's otherwise too close to tell if one is within that margin. Signs are counted likewise. A percentage is null where the mean size is within the margin. Agreement between methods doesn't show that they're right.", "quantities": [{"quantity": "segregation energy, in eV: the guest's lowest form at the boundary less its lowest in the bulk, so negative where it's bound", "methods_and_checks": [{"for": ["Mg in place of Al", "Si in place of Al", "P in place of Al", "S in place of Al", "Cl in place of Al", "Sc in place of Al", "Ti in place of Al", "Cu in place of Al", "Mo in place of Al", "Ru in place of Al", "Ta in place of Al", "W in place of Al"], "about": "r²SCAN relaxations, from a learned potential's search, with the other methods as single points on those structures, scaled to their own lattices. They're at 0 K, with one guest in a small periodic cell. A guest is kept to its named sort of site, in the bulk too, though it may prefer another. In our tests on 6 cases in conducting compounds, twice the area moved the lowest segregation energy by 0.03 eV on average (3% of the mean size, and at most 0.05 eV), and the change in the work of separation by 0.02 eV on average (2% of the mean size, and at most 0.03 eV). Harder searches on other potentials found a form over 0.05 eV lower, in the bulk or at the boundary, in 1 of 20 random cases, and on the faces in 1 of 20. The wider cells were of NiAl, RuAl and TiN, the searches were in those, ZrN and TaN, and neither had a silicide or an antisite. Too few measurements could be compared to pass or fail our segregation energies in conducting compounds. Against the only one, a loosely measured free energy in NiAl, r²SCAN bound the guest too strongly, by 438% of the measured size."}, {"for": ["Mn in place of Al", "Co in place of Al"], "about": "r²SCAN relaxations, from a learned potential's search, with the other methods as single points on those structures, scaled to their own lattices. They're at 0 K, with one guest in a small periodic cell. A guest is kept to its named sort of site, in the bulk too, though it may prefer another. In our tests on 6 cases in conducting compounds, twice the area moved the lowest segregation energy by 0.03 eV on average (3% of the mean size, and at most 0.05 eV), and the change in the work of separation by 0.02 eV on average (2% of the mean size, and at most 0.03 eV). Harder searches on other potentials found a form over 0.05 eV lower, in the bulk or at the boundary, in 1 of 20 random cases, and on the faces in 1 of 20. The wider cells were of NiAl, RuAl and TiN, the searches were in those, ZrN and TaN, and neither had a silicide or an antisite. Too few measurements could be compared to pass or fail our segregation energies in conducting compounds. Against the only one, a loosely measured free energy in NiAl, r²SCAN bound the guest too strongly, by 438% of the measured size."}], "members": [{"member": "Mg in place of Al", "r²SCAN": -0.16, "PBEsol": -0.14, "RPBE": -0.13}, {"member": "Si in place of Al", "r²SCAN": -0.31, "PBEsol": -0.28, "RPBE": -0.29}, {"member": "P in place of Al", "r²SCAN": -0.69, "PBEsol": -0.63, "RPBE": -0.61}, {"member": "S in place of Al", "r²SCAN": -1.01, "PBEsol": -0.85, "RPBE": -0.86}, {"member": "Cl in place of Al", "r²SCAN": -1.53, "PBEsol": -1.31, "RPBE": -1.28}, {"member": "Sc in place of Al", "r²SCAN": -0.6, "PBEsol": -0.52, "RPBE": -0.51}, {"member": "Ti in place of Al", "r²SCAN": -0.29, "PBEsol": -0.22, "RPBE": -0.19}, {"member": "Mn in place of Al", "r²SCAN": -0.08, "PBEsol": 0.06, "RPBE": 0.04}, {"member": "Co in place of Al", "r²SCAN": 0.12, "PBEsol": 0.19, "RPBE": 0.21}, {"member": "Cu in place of Al", "r²SCAN": 0.11, "PBEsol": 0.12, "RPBE": 0.14}, {"member": "Mo in place of Al", "r²SCAN": -0.15, "PBEsol": -0.08, "RPBE": -0.03}, {"member": "Ru in place of Al", "r²SCAN": 0.08, "PBEsol": 0.15}, {"member": "Ta in place of Al", "r²SCAN": -0.35, "PBEsol": -0.3, "RPBE": -0.24}, {"member": "W in place of Al", "PBEsol": -0.11, "RPBE": -0.05}]}, {"quantity": "change in the ideal work of separation, in eV for each guest, when the boundary is parted into two free faces, with the guest in its lowest form on or just under either face", "methods_and_checks": [{"for": ["Mg in place of Al", "Si in place of Al", "P in place of Al", "S in place of Al", "Cl in place of Al", "Sc in place of Al", "Ti in place of Al", "Cu in place of Al", "Mo in place of Al", "Ru in place of Al", "Ta in place of Al", "W in place of Al"], "about": "r²SCAN relaxations, from a learned potential's search, with the other methods as single points on those structures, scaled to their own lattices. They're at 0 K, with one guest in a small periodic cell. A guest is kept to its named sort of site, in the bulk too, though it may prefer another. In our tests on 6 cases in conducting compounds, twice the area moved the lowest segregation energy by 0.03 eV on average (3% of the mean size, and at most 0.05 eV), and the change in the work of separation by 0.02 eV on average (2% of the mean size, and at most 0.03 eV). Harder searches on other potentials found a form over 0.05 eV lower, in the bulk or at the boundary, in 1 of 20 random cases, and on the faces in 1 of 20. The wider cells were of NiAl, RuAl and TiN, the searches were in those, ZrN and TaN, and neither had a silicide or an antisite. Too few measurements could be compared to pass or fail our changes to cohesion in conducting compounds. r²SCAN had the right sign for 0 of 2 guests that mechanical tests find to strengthen NiAl's boundaries, or for 2 of 2 with the guest left where the cut finds it. No other compound was checked."}, {"for": ["Mn in place of Al"], "about": "r²SCAN relaxations, from a learned potential's search, with the other methods as single points on those structures, scaled to their own lattices. They're at 0 K, with one guest in a small periodic cell. A guest is kept to its named sort of site, in the bulk too, though it may prefer another. In our tests on 6 cases in conducting compounds, twice the area moved the lowest segregation energy by 0.03 eV on average (3% of the mean size, and at most 0.05 eV), and the change in the work of separation by 0.02 eV on average (2% of the mean size, and at most 0.03 eV). Harder searches on other potentials found a form over 0.05 eV lower, in the bulk or at the boundary, in 1 of 20 random cases, and on the faces in 1 of 20. The wider cells were of NiAl, RuAl and TiN, the searches were in those, ZrN and TaN, and neither had a silicide or an antisite. Too few measurements could be compared to pass or fail our changes to cohesion in conducting compounds. r²SCAN had the right sign for 0 of 2 guests that mechanical tests find to strengthen NiAl's boundaries, or for 2 of 2 with the guest left where the cut finds it. No other compound was checked."}], "members": [{"member": "Mg in place of Al", "r²SCAN": -0.49, "PBEsol": -0.52}, {"member": "Si in place of Al", "r²SCAN": -0.56, "PBEsol": -0.45, "RPBE": -0.48}, {"member": "P in place of Al", "r²SCAN": -0.99, "PBEsol": -0.86, "RPBE": -0.88}, {"member": "S in place of Al", "r²SCAN": -1.64, "PBEsol": -1.36, "RPBE": -1.59}, {"member": "Cl in place of Al", "r²SCAN": -2.49, "PBEsol": -2.17, "RPBE": -2.39}, {"member": "Sc in place of Al", "r²SCAN": -0.44, "PBEsol": -0.38, "RPBE": -0.34}, {"member": "Ti in place of Al", "r²SCAN": 0.28, "PBEsol": 0.14, "RPBE": 0.2}, {"member": "Mn in place of Al", "r²SCAN": 0.1}, {"member": "Cu in place of Al", "r²SCAN": -0.03, "PBEsol": -0.02, "RPBE": -0.08}, {"member": "Mo in place of Al", "r²SCAN": 0.31, "PBEsol": 0.24, "RPBE": 0.26}, {"member": "Ru in place of Al", "r²SCAN": 0.07, "PBEsol": 0.02, "RPBE": 0.06}, {"member": "Ta in place of Al", "r²SCAN": 0.25, "PBEsol": 0.25, "RPBE": 0.25}, {"member": "W in place of Al", "r²SCAN": 0.31, "PBEsol": 0.23, "RPBE": 0.25}]}]}